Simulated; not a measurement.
{"formula": "C14H11O4Rb", "space_group": "C2/c", "property": "orbital make-up of the electronic states", "method": {"name": "r²SCAN+rVV10, with Löwdin's projections of the states", "program": "our DFT code", "known_error": "In our tests on 61 crystals, our DFT code and VASP agreed within 0.05 eV on a centre and 1 point on a share nine times in ten, but another choice of orbitals often changes a share by 10 to 60% of itself, and typically moves a centre by 0.1 eV, or by 0.3 for an early metal's d and 0.7 for a metal's p."}, "notes": ["Our DFT code projects the states on free atoms' orbitals, made orthogonal by Löwdin's method, and our own script averages over energy, so counts and shares are approximate.", "A shell's centre is the mean energy of the middle 80% of its filled states, over all its element's atoms, and its marks are the means around their 10% and 90% points. Its count includes its share of the bonds, so a formally empty shell has one too.", "What a shell has below the lowest energy that is counted, as in the 2s bands of N, O and F, is left out, so its count can be short.", "Energies are from the valence-band top, and states are counted down to −12 eV, or −17 for Rb 4p. A shell may have gaps between its marks, so its centre is a mean and needn't be a level. Weight in a distant band can pull a mark far out, and the centre too.", "The shares of the highest filled and the lowest empty state are means over any states that are degenerate with them. Those within 0.3 eV can differ, since a flatter band nearby can outweigh that state.", "The rest of the states lies in shells that aren't named, such as most elements' outer s, or in no orbital, as between the atoms. Most metals' empty p shells aren't projected on, so their neighbours' counts and shares take in part of that weight.", "These states are calculated without spin–orbit coupling, which would split Rb 4p.", "The remaining notes are on the crystal's structure and ground state.", "The gap in r²SCAN+rVV10 is typically 20 to 30% too narrow, by our tests."], "values": {"filled_shells": {"Rb 4p": {"electrons_per_atom": 6.0, "centre_eV": -8.67, "lower_mark_eV": -9.0, "upper_mark_eV": -7.9}, "H 1s": {"electrons_per_atom": 0.7, "centre_eV": -5.39, "lower_mark_eV": -9.5, "upper_mark_eV": -2.5}, "C 2p": {"electrons_per_atom": 2.7, "centre_eV": -4.23, "lower_mark_eV": -9.0, "upper_mark_eV": -0.5}, "O 2p": {"electrons_per_atom": 4.7, "centre_eV": -3.03, "lower_mark_eV": -7.2, "upper_mark_eV": -0.5}}, "shares_within_0.3_eV_of_the_valence_band_top_percent": {"C 2p": 81, "O 2p": 18, "the rest": 1}, "shares_within_0.3_eV_of_the_conduction_band_bottom_percent": {"C 2p": 78, "O 2p": 15, "H 1s": 1, "the rest": 6}, "shares_of_the_highest_filled_state_percent": {"C 2p": 89, "O 2p": 10, "the rest": 1}, "shares_of_the_lowest_empty_state_percent": {"C 2p": 76, "O 2p": 14, "H 1s": 1, "the rest": 9}}, "structure": {"cell": {"a": 28.891, "b": 3.753, "c": 11.281, "beta": 94.77}, "sites": [["Rb", "4e", 0, 0.4012, 0.25], ["H", "4a", 0, 0, 0], ["H", "8f", 0.1034, 0.0108, 0.7165], ["H", "8f", 0.1377, 0.3988, 0.8803], ["H", "8f", 0.183, 0.1144, 0.302], ["H", "8f", 0.218, 0.4677, 0.4668], ["H", "8f", 0.2406, 0.3856, 0.1777], ["C", "8f", 0.0687, 0.1028, 0.9858], ["C", "8f", 0.1159, 0.1843, 0.0423], ["C", "8f", 0.1284, 0.1079, 0.1617], ["C", "8f", 0.1483, 0.3377, 0.9724], ["C", "8f", 0.1733, 0.1793, 0.2096], ["C", "8f", 0.1929, 0.4116, 0.021], ["C", "8f", 0.2056, 0.3306, 0.1397], ["O", "8f", 0.0376, 0.0062, 0.0563], ["O", "8f", 0.0602, 0.1295, 0.8766]], "relaxed_in": "r²SCAN+rVV10", "starting_structure": "a measured one from the Crystallography Open Database"}, "ground_state": {"method": "r²SCAN+rVV10", "program": "our DFT code", "energy_above_hull_meV_per_atom": 145, "magnetic_order": "none"}, "notes_on_the_results": {"notes": ["The highest energy at which Rb 4p holds most of the states is −8.32 eV, with no empty range between that and the next filled states.", "The remaining notes are on the crystal's structure and ground state.", "Its volume ends 5% smaller than in the measured structure from which it began. The calculation leaves out thermal and zero-point expansion."]}, "run_times": {"this_property": ["Our DFT code, r²SCAN+rVV10 single point with density of states (60 atoms, 147 k-points, 1,125-point k-mesh for the density of states): 6.4 min on 16 vCPUs (AMD EPYC)."]}}